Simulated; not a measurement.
{"formula": "FeB", "space_group": "I4_1/amd", "property": "magnetic ground state among collinear orders", "method": {"name": "r²SCAN", "program": "dft", "known_error": "On metals of V to Ni other than oxides and halides in our tests, it told rightly whether a magnet has a net moment or is an antiferromagnet in 82 of 96, made strong magnets' net moments 14% too large on average, and gave moments to 13 of 22 that have no magnetic order. Its competing phases and elements may have used one too. Put on one zero, their energies agreed within 0.13 meV per atom in nine of ten, but about one magnetic run in fifty ended in another state."}, "notes": ["The moments are spins alone, and a site's is that within a sphere whose radius is about 0.4 of its atom's shortest bond.", "Moments that are too large can reverse the polarisation's sign, as they do in iron.", "r²SCAN puts the magnetic metals Cr, Fe and Co too low in energy beside many of their compounds, so one that has been made can seem unstable, most of all where that element is among its competing phases.", "In our tests r²SCAN made most magnetic metals' net moments too large, a few by over half. A weak moment can be several times too large, and even a large one may not be real."], "caution": "Some of these results are doubtful; see the notes after them.", "values": {"magnetic_order": "ferromagnetic", "kind_of_order_is_decided_in_this_method": true, "net_moment_μB_per_formula_unit": 2.13, "magnetisation_T": 1.52, "site_moments_μB": {"Fe": 2.19, "B": -0.04}, "spin_polarisation_at_fermi_level_percent": -39, "list_of_orders": [{"order": "parallel spins", "energy_meV_per_magnetic_atom": 0}, {"order": "spins opposed in none of the Fe–Fe pairs at 2.60 Å, all at 2.69 Å and all at 5.60 Å", "energy_meV_per_magnetic_atom": 29}, {"order": "spins opposed in half of the Fe–Fe pairs at 2.60 Å, 1/4 at 2.69 Å and 3/4 at 5.60 Å", "energy_meV_per_magnetic_atom": 137}, {"order": "spins opposed in half of the Fe–Fe pairs at 2.60 Å, 1/4 at 2.69 Å and 1/4 at 5.60 Å", "energy_meV_per_magnetic_atom": 141}, {"order": "spins opposed in all of the Fe–Fe pairs at 2.60 Å, all at 2.69 Å and all at 5.60 Å", "energy_meV_per_magnetic_atom": 153}]}, "measured": ["Measured on FeB (Pnma): ordered moment 1.1 μB (for Fe, 4 K, magnetisation).", "Measured on FeB (beta-FeB type, Pnma): saturation moment per atom 0.55 μB (4 K, magnetometry).", "Measured on FeB (Pnma): saturation moment per atom 0.56 μB (extrapolated to 0 K).", "Measured on FeB (Pnma): saturation moment per atom 0.549 μB (powder, magnetometry).", "Measured on FeB (FeB type, Pnma): saturation moment per atom 0.56 μB (bulk magnetic measurements)."], "structure": {"origin_choice": 2, "cell": {"a": 2.919, "c": 15.321}, "sites": [["Fe", "8e", 0, 0.25, 0.0736], ["B", "8e", 0, 0.25, 0.2173]], "relaxed_in": "r²SCAN", "starting_structure": "a calculated one from the Open Quantum Materials Database"}, "ground_state": {"method": "r²SCAN", "program": "dft", "energy_above_hull_meV_per_atom": 8}, "notes_on_the_results": {"notes": ["By their coarse meshes of k-points, the list's energies can be several meV off.", "The polarisation is averaged over about 0.1 eV, and is negative since it favours the minority spin.", "The crystal lies 8 meV per atom above another structure of this formula, one from the Materials Project in space group Cmcm.", "This is the lowest state found from 16 collinear starts. The list's distances and energies, per Fe, are from rougher runs with fewer k-points, on the structure relaxed from parallel spins. The list leaves out further states, from +175 up."]}}